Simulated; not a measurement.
{"subject": "A step of wet etching: the Ge–Ge bond of GeH(GeH₃)(OH)–GeH₃, attacked in water by NH₂O⁻, with 3 further water molecules", "context": "The cluster is a free molecule that stands for one site of germanium, with no lattice to hold it. The etchant is met in alkalis with hydroxylamine. Clusters and etchants are crossed systematically, so this needn't be a workable etch, and one step's rate isn't a film's etch rate.", "cluster_smiles": "[OH][GeH:1]([GeH3])[GeH3:2]", "etchant_smiles": "[O-:3]N", "numbered_atoms": "1 is the centre, 2 leaves it, and 3 or an atom like it attacks. Protons on N, O, S and halogens are free to move, so the names are of the starting forms.", "total_charge": -1, "method": {"search": "A learned potential (OrbMol-v2), with a correction for the solvent that we fitted to DFT, searched at random for the complexes, intermediates and saddles, with protons passing directly or by way of the other molecules. It kept only paths on which the named etchant breaks the named bond, though a water may bind the centre too, and which leave the cluster's other bonds whole. So an attack by another of the molecules, on another bond or on a capping group may be faster. Most of that search ran on a quicker network that we taught to copy the potential, which then refined the lowest. All structures are closed shells, so no path by way of radicals, or of the solid's own electrons and holes, was searched.", "structures_and_vibrations": "B3LYP-D4 in PySCF, in a C-PCM continuum of water with SMD's radii (but at least 2 Å for metals), then converged the lowest candidates, followed each saddle downhill to both its ends by relaxations in short steps, and gave the vibrations, by differences of its forces. Its basis is def2-SVP on H to F, and def2-TZVP on heavier atoms without the main groups' f functions, with diffuse functions on N, chalcogens and halogens. Every structure, vibration and energy here is from DFT or beyond. ", "energies": "Final energies are single points by PySCF, in the def2-TZVPD basis with density fitting, in SMD's continuum of water at 25 °C, with SMD18's radii for Br and I and at least 2 Å for each metal. Elements past Kr have def2's scalar-relativistic core potentials, and there is no other relativity, no spin–orbit coupling and no counterpoise correction. The second continuum is C-PCM, with 1.2 times the van der Waals radii (1.32 Å for H, and at least 2.4 Å for metals) and no surface tensions. The values in a vacuum are on the same structures. There most ions with two or more negative charges don't bind their last electrons, which only the basis holds in. CCSD(T) is a composite estimate of its basis limit in a vacuum, with ωB97M-V's solvation energy added: Hartree–Fock in quadruple zeta, MP2's correlation extrapolated from triple and quadruple zeta (both by PySCF), and Psi4's DLPNO-CCSD(T) less its local MP2 in triple zeta, with its normal cut-offs, but for a tight one on pairs and looser ones on triples. The bases are jun-cc-pV(n+d)Z for H, B to F and Al to Cl, cc-pwCVnZ for the d block, and aug-cc-pwCVnZ less its highest diffuse shell for the heavier p block, with core potentials from Cu on. The d block's outer cores and the heavier p block's d shells are correlated, and other cores are frozen. On 14 small reactions of ours, the local approximation was 0.014 eV (0.6% of their mean size) from canonical CCSD(T) on average, and at most 0.04 eV (3%), and bound every complex a little too weakly.", "charges_and_bond_orders": "Charges, Wiberg's bond orders (both in intrinsic atomic orbitals) and frontier levels are ωB97M-V's in SMD. Atoms are numbered by their lines in that point's own structure, and angles are in degrees.", "free_energies": "A free energy adds to each method's energy the zero-point and thermal terms of a rigid rotor and harmonic oscillator, with Grimme's free-rotor entropy for soft modes, at 1 mol/L. Each state is the lowest arrangement that was found for it, with no symmetry number or entropy of conformers, so values are for one bond. Changes of conformer and of hydrogen bonds, the moves of protons away from an intermediate's centre or within the reactants' and products' complexes, and a metal's uptake of water are all taken to be fast.", "barriers_and_rates": "The barrier is the largest rise in free energy along the path, from the separate reactants, their complex, or any intermediate that is reached before that rise's top. B3LYP-D4, with estimated thermal terms, judges which minima off the path are so reached. But where such a minimum seemed deep enough to raise the barrier, and its way in lay within about 30 kJ/mol of that top, ωB97M-V at 25 °C settles it for all methods. Every method's barrier is along the path that is lowest by ωB97M-V, which needn't be its own lowest. Rates are Eyring's, with no tunnelling or recrossing. The continuum is that of pure water at 25 °C at every temperature, which is a rough stand-in for a hot or concentrated bath, and its own entropy is counted in the energy. Bringing molecules together costs a gas's entropy here, so a barrier from the separate reactants probably grows too fast with temperature, by roughly 15 kJ/mol in 100 K, and these rates give no reliable activation energy."}, "known_errors": "These calculations missed their check against measurements, in every method. On 31 measured rates of molecules in water, ωB97M-V's barriers are 13 kJ/mol (17%) off on average, which is over a hundredfold in rate. It orders 49 of 53 clearly different pairs of molecules' rates rightly, but its differences are about as far off as the measured ones are large. Against 19 etch rates of Si, Ge and their compounds, each taken as one site's barrier, it's 27 kJ/mol (30%) off, and orders only 16 of 21 clear pairs rightly, so it doesn't predict selectivities. Its 22 activation energies are 30 kJ/mol (51%) too low on average. No molecule tested an oxidation, fluoride's attack on Si, or any bond of Si or Ge but Si–O, and nothing tested HfO₂, ZrO₂, a low-k film or any III–V compound but AlN. For bonds of Ge, ωB97M-V rightly makes SiGe slower than Si in TMAH, but with a barrier 40 kJ/mol (46%) too high. That of Ge in H₂O₂ is 57 (83%) too high, which wrongly makes it slower than Si there, though it really etches far faster. In our own tests, three new searches in place of the one, with an earlier and less thorough way of following them up, moved 102 barriers by 4 kJ/mol (6%) on average, 13 of them by over 10, and by at most 26. Converging and vibrating the structures again in a triple-zeta basis on every atom moved 21 smaller cases' barriers by 1.2 kJ/mol (1.4%) on average, and by at most 4. The forces leave out the grid's response. Adding it, on a finer grid, moved 34 structures' free energies by 0.3 kJ/mol on average (0.4% of a typical barrier), and by at most 3.", "separate_reactants": {"about": "The zero of every level is the cluster alone at 1 mol/L, and the etchant together with its waters at 1 mol/L, each in the continuum. The etchant's waters are arranged as in a further search, for forms with fewer hydrogen bonds, whose softer vibrations lower the free energy. ", "cluster": {"centre": "Ge2", "centre's_charge": 0.59, "centre's_neighbours": [{"atoms": "Ge2–Ge4", "group": "GeH₃, which leaves", "length_ang": 2.443, "bond_order": 0.96, "charge": 0.25}, {"atoms": "Ge2–O1", "group": "OH", "length_ang": 1.845, "bond_order": 0.73, "charge": -0.89, "hydrogen_bonds_accepted": 0, "angle_from_the_leaving_atom": 108}, {"atoms": "Ge2–Ge3", "group": "GeH₃", "length_ang": 2.444, "bond_order": 0.96, "charge": 0.25, "angle_from_the_leaving_atom": 114}, {"atoms": "Ge2–H6", "group": "H", "length_ang": 1.544, "bond_order": 0.95, "charge": -0.09, "angle_from_the_leaving_atom": 112}], "highest_filled_eV": -9.004, "lowest_empty_eV": 1.026}, "etchant_with_its_waters": {"molecules": "H₂NO⁻ + 3 H₂O", "highest_filled_eV": -8.154, "imaginary_modes_counted_as_real_per_cm": ["20i"]}}, "mechanism": "associative: the centre takes a new group, and the bond breaks afterwards", "lowest_path_found": [{"point": "the reactants' complex", "molecules": "Ge₃H₇O⁻ + H₃NO + 3 H₂O", "free_energy_at_25_C_kJ_per_mol": {"ωB97M-V": 13.3, "PBE0-D3(BJ)": 7.1, "r²SCAN-D4": 6.7, "LC-ωPBE-D3(BJ)": 12.9, "ωB97M-V in C-PCM": 6.5}, "energy_without_thermal_terms_by_ωB97M-V_kJ_per_mol": -57.2, "centre": "Ge2", "centre's_charge": 0.58, "centre's_neighbours": [{"atoms": "Ge2–Ge4", "group": "GeH₃, which leaves", "length_ang": 2.449, "bond_order": 0.94, "charge": 0.21}, {"atoms": "Ge2–O1", "group": "O", "length_ang": 1.786, "bond_order": 0.87, "charge": -0.95, "hydrogen_bonds_accepted": 3, "angle_from_the_leaving_atom": 110}, {"atoms": "Ge2–Ge3", "group": "GeH₃", "length_ang": 2.449, "bond_order": 0.95, "charge": 0.22, "angle_from_the_leaving_atom": 111}, {"atoms": "Ge2–H11", "group": "H", "length_ang": 1.558, "bond_order": 0.91, "charge": -0.12, "angle_from_the_leaving_atom": 109}]}, {"point": "held point 1", "what": "No lower saddle was found for this part, in which Ge2–O5 forms. In its place this is the structure relaxed with Ge2–O5 held apart, from which DFT falls to the bonded side when it's let go.", "force_left_on_that_bond_eV_per_ang": 0.06, "free_energy_at_25_C_kJ_per_mol": {"ωB97M-V": 30.6, "PBE0-D3(BJ)": 29.7, "r²SCAN-D4": 29.3, "LC-ωPBE-D3(BJ)": 30.9, "ωB97M-V in C-PCM": 40.9}, "energy_without_thermal_terms_by_ωB97M-V_kJ_per_mol": -34.3, "centre": "Ge2", "centre's_charge": 0.57, "centre's_neighbours": [{"atoms": "Ge2–Ge4", "group": "GeH₃, which leaves", "length_ang": 2.444, "bond_order": 0.96, "charge": 0.24}, {"atoms": "Ge2–O1", "group": "OH", "length_ang": 1.85, "bond_order": 0.71, "charge": -0.9, "hydrogen_bonds_accepted": 0, "angle_from_the_leaving_atom": 108}, {"atoms": "Ge2–Ge3", "group": "GeH₃", "length_ang": 2.445, "bond_order": 0.96, "charge": 0.24, "angle_from_the_leaving_atom": 113}, {"atoms": "Ge2–O5", "group": "O(N)", "length_ang": 3.458, "bond_order": 0.03, "charge": -0.7, "hydrogen_bonds_accepted": 2, "angle_from_the_leaving_atom": 78}, {"atoms": "Ge2–H11", "group": "H", "length_ang": 1.54, "bond_order": 0.95, "charge": -0.08, "angle_from_the_leaving_atom": 113}]}, {"point": "intermediate 1", "what": "an adduct", "molecules": "Ge₃H₁₀NO₂⁻ + 3 H₂O", "free_energy_at_25_C_kJ_per_mol": {"ωB97M-V": 15.0, "PBE0-D3(BJ)": 19.2, "r²SCAN-D4": 13.9, "LC-ωPBE-D3(BJ)": 21.7, "ωB97M-V in C-PCM": 14.9}, "energy_without_thermal_terms_by_ωB97M-V_kJ_per_mol": -55.9, "centre": "Ge2", "centre's_charge": 0.59, "centre's_neighbours": [{"atoms": "Ge2–Ge4", "group": "GeH₃, which leaves", "length_ang": 2.445, "bond_order": 0.95, "charge": 0.22}, {"atoms": "Ge2–O1", "group": "OH", "length_ang": 1.965, "bond_order": 0.52, "charge": -0.97, "hydrogen_bonds_accepted": 0, "angle_from_the_leaving_atom": 96}, {"atoms": "Ge2–Ge3", "group": "GeH₃", "length_ang": 2.445, "bond_order": 0.94, "charge": 0.22, "angle_from_the_leaving_atom": 119}, {"atoms": "Ge2–O5", "group": "O(N)", "length_ang": 2.177, "bond_order": 0.33, "charge": -0.6, "hydrogen_bonds_accepted": 2, "angle_from_the_leaving_atom": 90}, {"atoms": "Ge2–H11", "group": "H", "length_ang": 1.548, "bond_order": 0.92, "charge": -0.11, "angle_from_the_leaving_atom": 118}]}, {"point": "saddle 1", "what": "Between the two ends of its descents, Ge2–Ge4 breaks.", "unstable_mode_per_cm": "28i", "that_mode_mostly_changes": ["Ge2–Ge4"], "free_energy_at_25_C_kJ_per_mol": {"ωB97M-V": 68.4, "PBE0-D3(BJ)": 77.3, "r²SCAN-D4": 74.8, "LC-ωPBE-D3(BJ)": 89.5, "ωB97M-V in C-PCM": 57.8}, "energy_without_thermal_terms_by_ωB97M-V_kJ_per_mol": -1.1, "centre": "Ge2", "centre's_charge": 0.99, "centre's_neighbours": [{"atoms": "Ge2–Ge4", "group": "GeH₃, which leaves", "length_ang": 3.632, "bond_order": 0.08, "charge": -0.41}, {"atoms": "Ge2–O1", "group": "OH", "length_ang": 1.837, "bond_order": 0.69, "charge": -0.83, "hydrogen_bonds_accepted": 2, "angle_from_the_leaving_atom": 69}, {"atoms": "Ge2–Ge3", "group": "GeH₃", "length_ang": 2.437, "bond_order": 0.94, "charge": 0.26, "angle_from_the_leaving_atom": 78}, {"atoms": "Ge2–O5", "group": "O(N)", "length_ang": 1.85, "bond_order": 0.69, "charge": -0.58, "hydrogen_bonds_accepted": 1, "angle_from_the_leaving_atom": 169}, {"atoms": "Ge2–H11", "group": "H", "length_ang": 1.536, "bond_order": 0.92, "charge": -0.08, "angle_from_the_leaving_atom": 82}]}, {"point": "intermediate 2", "what": "an intermediate with the bond broken and a new group on the centre", "molecules": "Ge₂H₇NO₂ + GeH₃⁻ + 3 H₂O", "free_energy_at_25_C_kJ_per_mol": {"ωB97M-V": 53.6, "PBE0-D3(BJ)": 60.4, "r²SCAN-D4": 56.9, "LC-ωPBE-D3(BJ)": 72.3, "ωB97M-V in C-PCM": 48.7}, "energy_without_thermal_terms_by_ωB97M-V_kJ_per_mol": -12.5, "centre": "Ge2", "centre's_charge": 1.02, "centre's_neighbours": [{"atoms": "Ge2–Ge4", "group": "GeH₃, which leaves", "length_ang": 4.351, "bond_order": 0, "charge": -0.4}, {"atoms": "Ge2–O1", "group": "OH", "length_ang": 1.813, "bond_order": 0.76, "charge": -0.84, "hydrogen_bonds_accepted": 1, "angle_from_the_leaving_atom": 47}, {"atoms": "Ge2–Ge3", "group": "GeH₃", "length_ang": 2.439, "bond_order": 0.94, "charge": 0.26, "angle_from_the_leaving_atom": 66}, {"atoms": "Ge2–O5", "group": "O(N)", "length_ang": 1.848, "bond_order": 0.68, "charge": -0.59, "hydrogen_bonds_accepted": 1, "angle_from_the_leaving_atom": 123}, {"atoms": "Ge2–H11", "group": "H", "length_ang": 1.536, "bond_order": 0.92, "charge": -0.09, "angle_from_the_leaving_atom": 133}], "imaginary_modes_counted_as_real_per_cm": ["50i"]}, {"point": "saddle 2", "what": "Between the two ends of its descents, H10 moves from O1 to Ge4.", "unstable_mode_per_cm": "1394i", "that_mode_mostly_changes": ["O1–H10", "Ge4–H10"], "free_energy_at_25_C_kJ_per_mol": {"ωB97M-V": 81.0, "PBE0-D3(BJ)": 79.7, "r²SCAN-D4": 67.7, "LC-ωPBE-D3(BJ)": 90.5, "ωB97M-V in C-PCM": 71.3}, "energy_without_thermal_terms_by_ωB97M-V_kJ_per_mol": 31.1, "centre": "Ge2", "centre's_charge": 1.02, "centre's_neighbours": [{"atoms": "Ge2–Ge4", "group": "GeH₄, which leaves", "length_ang": 4.233, "bond_order": 0, "charge": -0.08}, {"atoms": "Ge2–O1", "group": "O", "length_ang": 1.781, "bond_order": 0.83, "charge": -0.9, "hydrogen_bonds_accepted": 3, "angle_from_the_leaving_atom": 40}, {"atoms": "Ge2–Ge3", "group": "GeH₃", "length_ang": 2.447, "bond_order": 0.93, "charge": 0.23, "angle_from_the_leaving_atom": 134}, {"atoms": "Ge2–O5", "group": "O(N)", "length_ang": 1.851, "bond_order": 0.67, "charge": -0.63, "hydrogen_bonds_accepted": 0, "angle_from_the_leaving_atom": 68}, {"atoms": "Ge2–H11", "group": "H", "length_ang": 1.546, "bond_order": 0.9, "charge": -0.11, "angle_from_the_leaving_atom": 108}], "other_changing_bonds": [{"atoms": "O1–H10", "length_ang": 1.291, "bond_order": 0.35}, {"atoms": "Ge4–H10", "length_ang": 1.801, "bond_order": 0.59}], "other_imaginary_modes_counted_as_real_per_cm": ["39i"]}, {"point": "the products' complex", "molecules": "Ge₂H₆NO₂⁻ + GeH₄ + 3 H₂O", "free_energy_at_25_C_kJ_per_mol": {"ωB97M-V": 14.5, "PBE0-D3(BJ)": 27.8, "r²SCAN-D4": 14.9, "LC-ωPBE-D3(BJ)": 19.0, "ωB97M-V in C-PCM": 16.8}, "energy_without_thermal_terms_by_ωB97M-V_kJ_per_mol": -48.1, "centre": "Ge2", "centre's_charge": 1.01, "centre's_neighbours": [{"atoms": "Ge2–Ge4", "group": "GeH₄, which leaves", "length_ang": 4.214, "bond_order": 0, "charge": 0.39}, {"atoms": "Ge2–O1", "group": "O", "length_ang": 1.75, "bond_order": 0.97, "charge": -1.03, "hydrogen_bonds_accepted": 2}, {"atoms": "Ge2–Ge3", "group": "GeH₃", "length_ang": 2.452, "bond_order": 0.91, "charge": 0.19}, {"atoms": "Ge2–O5", "group": "O(N)", "length_ang": 1.864, "bond_order": 0.64, "charge": -0.63, "hydrogen_bonds_accepted": 0}, {"atoms": "Ge2–H11", "group": "H", "length_ang": 1.551, "bond_order": 0.89, "charge": -0.13}]}], "barrier": {"at_25_C_kJ_per_mol": {"ωB97M-V": 81.0, "PBE0-D3(BJ)": 79.7, "r²SCAN-D4": 74.8, "LC-ωPBE-D3(BJ)": 90.5, "ωB97M-V in C-PCM": 71.3}, "range_over_the_methods_kJ_per_mol": 19.2, "that_range_as_percent_of_ωB97M-V's_barrier": 24, "by_ωB97M-V_it_runs": "from the separate reactants to saddle 2", "its_parts_by_ωB97M-V_kJ_per_mol": {"energy_in_a_vacuum": -40.7, "the_continuum": 71.8, "zero_point_energy": -4.7, "thermal_enthalpy": -0.6, "minus_T_times_entropy": 55.2}, "the_same_rise_by_the_structures'_B3LYP-D4_kJ_per_mol": 83.1}, "rates": [{"celsius": 25, "barrier_by_ωB97M-V_kJ_per_mol": 81.0, "log10_of_the_rate_per_second_with_1_mol_per_L_of_etchant": {"ωB97M-V": -1.4, "PBE0-D3(BJ)": -1.2, "r²SCAN-D4": -0.3, "LC-ωPBE-D3(BJ)": -3.1, "ωB97M-V in C-PCM": 0.3}, "log10_of_the_dilute_rate_constant_from_the_separate_reactants_by_ωB97M-V_L_per_mol_s": -1.4}, {"celsius": 80, "barrier_by_ωB97M-V_kJ_per_mol": 91.4, "log10_of_the_rate_per_second_with_1_mol_per_L_of_etchant": {"ωB97M-V": -0.6, "PBE0-D3(BJ)": -0.5, "r²SCAN-D4": 0.2, "LC-ωPBE-D3(BJ)": -2.1, "ωB97M-V in C-PCM": 0.8}}], "net_reaction": {"about": "That bond's reaction with the neutral reagent, between separate molecules in the continuum with no explicit water, each at 1 mol/L but for water, which is pure. Against eight measured equilibria, ωB97M-V's net reactions are 28 kJ/mol (109%) too favourable for the four in which HF replaces a borate's OH, and 6 (47%) off on average for the rest.", "smiles": "NO + [OH][GeH]([GeH3])[GeH3] >> N[O][GeH]([OH])[GeH3] + [GeH4]", "free_energy_at_25_C_kJ_per_mol": {"ωB97M-V": -9.7, "PBE0-D3(BJ)": 4.4, "r²SCAN-D4": -8.8, "LC-ωPBE-D3(BJ)": -4.5, "CCSD(T)": -4.7, "ωB97M-V in C-PCM": -9.8}, "energy_without_thermal_terms_by_ωB97M-V_kJ_per_mol": -5.0}, "other_saddles_or_held_points": {"about": "These are the structures' own B3LYP-D4 energies, with no thermal terms, above the reactants' complex. None is on the paths above.", "list": [{"between": ["the reactants' complex", "an adduct"], "is_a_saddle": true, "energy_kJ_per_mol": 47.4, "changing_bonds_ang": ["Ge–O 2.77", "O–H 1.28", "O–H 1.15"]}, {"between": ["the reactants' complex", "intermediate 2"], "is_a_saddle": false, "energy_kJ_per_mol": 79.3, "changing_bonds_ang": ["Ge–Ge 4.00"]}]}, "starts_in_the_search": 9057, "doubts": ["Some of these results are doubtful; see the notes after them."], "series": ["Ge(GeH₃)–GeH₃, with H or OH on the centre, in which what changes is the number of OH groups on the centre", "GeH(GeH₃)(OH)–GeH₃ with each etchant"], "structures_ang": {"the separate cluster": ["O 2.057 -0.289 0.924", "Ge 0.764 0.193 -0.300", "Ge -0.419 -1.825 -1.007", "Ge -0.672 1.883 0.724", "H 1.656 -0.690 1.712", "H 1.636 0.779 -1.431", "H -1.472 -1.474 -2.078", "H 0.562 -2.861 -1.594", "H -1.140 -2.458 0.201", "H -1.389 1.284 1.951", "H 0.155 3.101 1.184", "H -1.737 2.357 -0.285"], "the reactants' complex": ["O -0.907 0.113 0.706", "Ge 0.293 -1.189 0.935", "Ge 0.177 -2.783 -0.920", "Ge 2.545 -0.245 1.117", "O -1.828 0.124 -1.687", "N -0.799 0.664 -2.517", "O -3.078 -0.100 2.152", "O 0.843 2.632 -1.349", "O -0.004 2.460 1.330", "H 0.760 2.310 1.905", "H -0.040 -1.941 2.259", "H 0.599 -2.129 -2.256", "H 1.125 -3.981 -0.677", "H -1.249 -3.348 -1.106", "H 2.615 0.867 2.191", "H 3.007 0.371 -0.221", "H 3.572 -1.334 1.507", "H -0.323 -0.134 -2.953", "H -1.291 1.139 -3.279", "H -2.226 -0.026 1.611", "H -2.866 0.308 3.003", "H -1.449 0.149 -0.735", "H 0.281 1.910 -1.739", "H -0.359 1.526 1.122", "H 0.602 2.636 -0.397"], "held point 1": ["O -3.768 -0.756 0.246", "Ge -1.975 -0.305 0.169", "Ge -0.879 -1.947 -1.274", "Ge -1.828 1.981 -0.682", "O 1.310 0.531 0.849", "N 2.035 0.681 -0.372", "O 3.258 -1.756 -0.515", "O 1.470 -1.859 1.765", "O 0.848 2.801 1.960", "H -4.161 -0.764 -0.641", "H -1.596 -0.430 1.656", "H -0.379 -3.168 -0.475", "H 0.311 -1.319 -2.021", "H -1.906 -2.437 -2.318", "H -0.469 2.227 -1.367", "H -2.009 3.023 0.442", "H -2.943 2.199 -1.727", "H 1.358 0.930 -1.104", "H 2.634 1.509 -0.276", "H 2.779 -2.102 0.263", "H 2.871 -0.826 -0.579", "H 0.661 -2.313 1.487", "H 1.385 -0.904 1.385", "H 1.002 1.897 1.498", "H -0.009 3.108 1.631"], "intermediate 1": ["O 3.604 0.385 -0.111", "Ge 1.656 0.248 0.110", "Ge 1.137 0.735 -2.230", "Ge 1.657 -2.083 0.851", "O -0.495 0.343 0.434", "N -0.892 0.416 1.796", "O -1.767 -1.743 -0.618", "O -3.538 1.121 1.421", "O -2.024 2.083 -0.867", "H 3.909 -0.218 -0.805", "H 1.698 1.356 1.189", "H 1.134 2.257 -2.503", "H 2.226 0.117 -3.139", "H -0.225 0.179 -2.696", "H 2.829 -2.374 1.818", "H 1.844 -3.017 -0.368", "H 0.352 -2.517 1.558", "H -0.307 1.134 2.245", "H -0.625 -0.469 2.245", "H -1.385 -2.511 -0.169", "H -1.280 -0.962 -0.224", "H -2.620 0.826 1.690", "H -3.362 1.523 0.550", "H -2.114 1.739 -1.768", "H -1.410 1.433 -0.409"], "saddle 1": ["O -0.454 -0.406 0.836", "Ge 0.132 -0.294 -0.902", "Ge 2.558 -0.103 -1.032", "Ge 1.237 -3.379 0.667", "O -0.647 1.297 -1.434", "N -0.051 2.485 -0.885", "O -3.402 1.336 -0.987", "O 0.751 2.002 1.805", "O -3.063 0.027 1.481", "H -0.080 -1.266 1.150", "H -0.661 -1.272 -1.782", "H 2.919 1.127 -1.886", "H 3.114 -1.375 -1.692", "H 3.126 0.054 0.386", "H 1.307 -4.204 -0.703", "H 0.782 -4.635 1.550", "H 2.794 -3.538 0.996", "H -0.839 3.131 -0.774", "H 0.524 2.878 -1.637", "H -3.403 0.910 -0.102", "H -2.449 1.338 -1.227", "H 0.387 1.095 1.780", "H 0.584 2.297 0.876", "H -2.107 -0.147 1.287", "H -3.057 0.641 2.230"], "intermediate 2": ["O -0.652 -0.839 0.822", "Ge -0.764 -1.034 -0.977", "Ge 1.404 -1.464 -2.007", "Ge 2.544 -1.204 1.844", "O -1.488 0.549 -1.598", "N -0.621 1.687 -1.460", "O -3.779 1.275 -0.154", "O -2.094 1.099 2.088", "O 1.509 1.861 0.411", "H 0.297 -0.821 1.132", "H -1.959 -1.964 -1.235", "H 2.299 -0.224 -1.882", "H 1.154 -1.787 -3.493", "H 2.049 -2.671 -1.310", "H 2.563 -2.800 1.914", "H 3.151 -0.988 3.308", "H 3.945 -1.083 1.086", "H -1.233 2.436 -1.121", "H -0.364 1.951 -2.417", "H -3.080 0.979 -0.775", "H -3.309 1.265 0.709", "H -2.460 0.698 2.890", "H -1.553 0.383 1.667", "H 0.780 1.717 -0.245", "H 1.662 0.977 0.804"], "saddle 2": ["O 0.199 -0.992 0.382", "Ge -0.175 0.267 1.585", "Ge -2.517 0.973 1.510", "Ge 2.739 -0.647 -1.346", "O 0.908 1.718 1.202", "N 0.652 2.293 -0.087", "O -1.587 -1.303 -1.552", "O 0.369 -3.524 1.265", "O -1.317 1.480 -1.978", "H 1.275 -0.847 -0.316", "H 0.400 -0.107 2.970", "H -2.613 2.429 1.018", "H -3.116 0.891 2.929", "H -3.330 0.063 0.574", "H 3.290 0.826 -1.440", "H 4.055 -1.414 -0.949", "H 2.650 -1.011 -2.874", "H 0.553 3.299 0.083", "H 1.528 2.182 -0.609", "H -0.935 -1.220 -0.793", "H -2.447 -1.424 -1.123", "H 0.319 -2.576 0.962", "H 1.214 -3.586 1.734", "H -0.667 1.716 -1.268", "H -1.448 0.512 -1.879"], "the products' complex": ["O -1.677 0.107 1.756", "Ge -0.073 -0.458 1.344", "Ge -0.047 -2.144 -0.436", "Ge 3.866 -0.553 -0.150", "O 0.949 0.990 0.767", "N 0.537 1.516 -0.501", "O -3.494 -0.444 0.005", "O -2.197 2.658 1.312", "O -1.860 0.858 -1.880", "H 2.999 -1.585 0.588", "H 0.764 -0.818 2.599", "H 0.619 -1.603 -1.715", "H -1.480 -2.596 -0.785", "H 0.744 -3.388 0.024", "H 5.161 -1.232 -0.636", "H 3.104 -0.002 -1.367", "H 4.229 0.599 0.802", "H 0.438 2.525 -0.352", "H 1.348 1.405 -1.118", "H -2.780 -0.273 0.718", "H -3.422 -1.390 -0.193", "H -1.968 1.691 1.482", "H -2.263 2.720 0.348", "H -1.034 1.024 -1.357", "H -2.462 0.393 -1.256"]}, "notes_on_the_results": {"doubts": ["For saddle 1: the surface is so flat that the vibrations don't confirm it as a saddle."]}, "run_times": ["search by a learned potential (OrbMol-v2) plus a model of solvation (25 atoms): 765 s on 32 vCPUs (Intel Xeon).", "convergence of saddles, with the descents to their ends, by B3LYP-D4 in C-PCM water, in PySCF, 6 runs (25 atoms): 110 to 1,145 s each on 8 vCPUs (AMD EPYC).", "relaxation of the lowest candidates by B3LYP-D4 in C-PCM water, in PySCF, 5 runs (25 atoms): 52 to 730 s each on 8 vCPUs (AMD EPYC, Intel Xeon).", "vibrations by B3LYP-D4 in C-PCM water, in PySCF, 8 runs (12 to 25 atoms): 214 to 1,297 s each on 16 vCPUs (AMD EPYC).", "search by a learned potential (OrbMol-v2) plus a model of solvation, 3 runs (12 to 13 atoms): 18 to 217 s each on 16 vCPUs (AMD EPYC, Intel Xeon).", "relaxation of the lowest candidates by B3LYP-D4 in C-PCM water, in PySCF, 5 runs (5 to 13 atoms): 22 to 147 s each on 4 vCPUs (AMD EPYC).", "vibrations by B3LYP-D4 in C-PCM water, in PySCF, 4 runs (5 to 13 atoms): 15 to 510 s each on 4 vCPUs (AMD EPYC).", "search by a learned potential (OrbMol-v2) plus a model of solvation, 2 runs (5 atoms): 15 to 72 s each on 4 vCPUs (AMD EPYC).", "def2-TZVPD single points in PySCF, in four functionals in SMD water, and in ωB97M-V also in C-PCM and a vacuum, 12 runs (5 to 25 atoms): 25 to 1,304 s each on 4 vCPUs (AMD EPYC)."]}